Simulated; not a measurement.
{"material": "amorphous SiO₂/largely crystalline HfO₂ with an oxide layer of 75% Mg and 25% V", "family": "dipole layers between amorphous silica and largely crystalline hafnia", "design": {"dopant": "V", "codopant": "Mg", "share": 75}, "added_cations_1e14_per_cm2": {"Mg": 5.44, "V": 1.81}, "method": "Learned potentials made this structure. NEP89 quenched the two films, and PET-MAD relaxed them, and then, with every mass set to 25 u, melted the middle of the stack at 5000 K, held it at 3200 K for 4.5 ps, cooled it to 1400 K in 9 ps and then to 100 K, and relaxed it. r²SCAN at 500 eV (PAW, Γ point, dipole correction) then relaxed it for up to 12 steps, towards 0.12 eV/Å. Atoms tagged 0 stayed where the potentials put them, and those tagged 2 moved as one body. The undoped stacks' and crystalline oxides' values were calculated beforehand in the DFT code, with the same PAW files. A threshold shift is the vacuum step of a blank, which is the same stack with a layer of HfO₂, less this stack's.", "check_against_measurements": "This method missed its check: for six elements, differences between mean shifts were 0.32 V off, where 0.25 was allowed and predicting no change gives 0.44. That supports a large change's direction, and not its size. The other quantities are unchecked. No measured shift was compared for V.", "limits": "There is no silicon channel, gate metal or fixed charge, and the layer was put at the interface by hand. The potentials have no explicit long-range electrostatics. PET-MAD's energies favour large dipoles more than r²SCAN's do, so it probably exaggerates differences between layers. The slab's free faces can set its gap. The melt's height is fixed by an assumed volume for each oxide, which the added thickness mostly repeats.", "note": "This is one small glass. Its step scatters from glass to glass by 0.6 to 1.2 V, depending on the layer, so only the mean of many is a prediction. A state's shares are as the DFT code divides it among the atoms, and another division would give other shares.", "zero_of_the_shifts": "The blank only adds HfO₂ to HfO₂, which should shift nothing, yet its vacuum step lies 0.26 ± 0.05 V from that of the stack with no layer, for an unknown cause. So the zero of these shifts is unsure by about that much, and those from the blank were mostly more negative than the measured ones.", "threshold_shift_of_all_cells_V": {"mean": -0.298, "standard_error": 0.081, "cells": 127, "mean_from_the_stack_with_no_layer": -0.029}, "r2SCAN": {"vacuum_step_hafnia_less_silica_eV": -1.452, "slab_gap_eV": 2.404, "highest_filled_state_shares": {"O": 0.94, "Si": 0.0, "Hf": 0.03, "V": 0.01, "Mg": 0.01}, "lowest_empty_state_shares": {"O": 0.29, "Si": 0.01, "Hf": 0.01, "V": 0.69, "Mg": 0.01}, "threshold_shift_V": -0.108, "largest_force_left_eV_per_angstrom": 0.05, "dopants": {"Mg": {"effective_coordination_number": 4.2, "oxygen_bond_angstrom": 2.014, "share_of_its_oxygens_on_Si": 0.48, "share_of_its_oxygens_on_Hf": 0.56}, "V": {"effective_coordination_number": 3.73, "oxygen_bond_angstrom": 1.707, "share_of_its_oxygens_on_Si": 0.25, "share_of_its_oxygens_on_Hf": 0.62}}, "Si_O_Si_bridges": 42, "oxygens_on_one_Si": 12, "O_O_bonds": 0}, "structure_from_the_learned_potentials": {"cell_angstrom": [10.5, 10.5, 29.0], "elements": "O O Si O O O O Si Si O O Si O O O Si O O Si Si Si O O Si O O O Si O O Si Si O O O O O Si Si O O O Si Si O O Si O O Si O O O O O O O O O Si O Si Si O O O O Si Si O O Si O Hf O Hf O Hf Hf O O Hf Hf O O O O Hf O O O O O O O Hf O Hf O Hf O Hf O O Hf O O Hf O O O Hf O Hf O O O O O Hf O O O Hf O O O O Hf Hf O Hf Hf Hf O O O Hf O O O O O Hf O O O O O V Mg O V Mg O Mg O Mg O O Mg Mg O", "tags": "0111010001010011100100100000110011000100101011101110101000011010111101111122111211212222112221121111121221112222222211111211121212211212222112221111111111111111111", "positions_angstrom": [[2.293, 9.936, 7.437], [7.524, 0.323, 10.653], [4.73, 9.243, 16.074], [1.614, 6.033, 12.086], [10.026, 10.475, 7.642], [9.824, 6.989, 12.585], [7.614, 9.796, 6.333], [3.198, 8.731, 6.842], [0.568, 2.601, 8.91], [4.271, 2.157, 12.399], [9.346, 1.275, 5.545], [3.82, 1.316, 11.04], [1.461, 1.271, 8.918], [9.196, 4.045, 5.677], [3.47, 4.418, 11.212], [6.903, 5.914, 9.948], [7.891, 9.324, 13.097], [6.15, 9.936, 8.489], [1.002, 10.329, 8.336], [5.332, 6.218, 12.647], [3.392, 6.002, 7.719], [3.493, 7.612, 7.995], [6.818, 2.614, 16.359], [0.441, 7.893, 6.042], [5.853, 1.203, 6.527], [0.282, 7.858, 7.684], [1.754, 5.787, 7.785], [6.083, 5.442, 6.984], [7.971, 7.015, 10.334], [4.937, 0.258, 10.647], [0.398, 6.431, 8.494], [9.341, 2.633, 6.466], [5.652, 6.044, 11.053], [3.59, 2.316, 9.822], [2.081, 8.043, 5.77], [0.166, 2.857, 7.368], [4.703, 9.292, 6.361], [3.096, 3.85, 9.767], [6.062, 10.117, 6.872], [10.09, 9.16, 5.461], [2.465, 3.594, 13.413], [6.029, 2.026, 8.988], [2.314, 7.296, 12.817], [9.2, 10.286, 6.237], [1.047, 9.52, 9.779], [1.503, 3.789, 9.513], [1.242, 9.95, 11.325], [9.614, 5.577, 7.898], [10.394, 0.032, 11.954], [3.86, 3.748, 12.614], [9.71, 2.635, 9.792], [6.267, 6.156, 8.427], [1.456, 7.313, 14.279], [4.55, 5.86, 6.518], [2.492, 0.549, 11.642], [10.116, 6.56, 5.53], [7.469, 5.895, 6.211], [5.995, 3.833, 6.988], [8.076, 2.392, 7.446], [6.262, 0.527, 9.697], [6.198, 8.616, 16.149], [9.087, 5.544, 6.322], [8.796, 3.536, 10.831], [3.85, 4.76, 8.688], [1.928, 8.702, 12.137], [9.885, 4.608, 11.454], [3.897, 7.065, 12.94], [0.102, 6.013, 11.478], [6.465, 2.39, 7.47], [7.598, 4.402, 10.112], [0.333, 6.687, 10.046], [10.299, 6.816, 14.187], [6.186, 7.251, 19.215], [8.142, 0.859, 19.457], [4.637, 0.63, 21.53], [8.129, 1.892, 23.108], [9.971, 7.241, 19.57], [1.049, 6.027, 19.412], [2.858, 3.486, 18.246], [6.375, 3.043, 23.537], [4.54, 2.298, 17.893], [9.957, 8.664, 17.96], [9.875, 4.477, 22.006], [9.847, 1.99, 19.42], [4.636, 5.88, 21.524], [9.882, 0.601, 23.483], [1.125, 0.635, 21.525], [4.631, 7.139, 23.106], [1.094, 4.642, 18.004], [6.57, 6.94, 13.352], [9.884, 8.292, 23.535], [8.132, 8.608, 21.722], [4.634, 8.606, 21.717], [6.315, 4.758, 19.894], [7.519, 0.279, 17.588], [4.63, 1.892, 23.108], [9.355, 2.185, 16.774], [4.682, 6.059, 19.492], [8.245, 7.729, 17.901], [6.237, 3.607, 18.084], [1.479, 2.064, 17.67], [1.126, 1.892, 23.107], [4.454, 10.134, 14.818], [1.126, 3.359, 21.716], [1.128, 7.143, 23.102], [2.977, 10.018, 19.848], [0.725, 2.71, 15.182], [0.577, 0.842, 16.224], [6.385, 0.602, 23.48], [4.629, 3.354, 21.714], [2.878, 5.85, 23.468], [9.882, 9.729, 22.009], [8.124, 5.885, 21.525], [2.877, 4.473, 22.003], [8.126, 3.358, 21.718], [1.12, 5.883, 21.522], [2.456, 4.76, 15.84], [4.577, 4.845, 17.866], [6.383, 10.06, 19.85], [8.509, 0.559, 12.409], [3.563, 8.085, 16.402], [2.879, 8.29, 23.534], [4.544, 9.915, 17.689], [4.705, 0.877, 19.351], [2.978, 7.225, 19.394], [6.38, 5.85, 23.482], [0.047, 5.212, 14.425], [6.379, 8.292, 23.539], [2.791, 8.795, 18.207], [6.384, 9.725, 22.011], [8.137, 0.634, 21.527], [1.139, 0.994, 19.438], [8.131, 6.184, 19.314], [6.378, 4.477, 22.008], [1.27, 10.091, 17.898], [9.876, 3.044, 23.535], [2.879, 0.6, 23.476], [8.13, 7.14, 23.11], [2.878, 3.041, 23.534], [2.877, 2.05, 19.754], [9.853, 4.793, 19.919], [1.131, 8.609, 21.712], [9.875, 5.851, 23.478], [2.882, 9.725, 22.009], [2.879, 4.715, 19.899], [8.328, 2.568, 12.008], [1.163, 7.483, 17.583], [8.037, 4.657, 17.972], [6.528, 2.12, 19.442], [1.398, 4.102, 14.706], [6.635, 8.868, 18.103], [9.666, 9.976, 16.462], [7.971, 1.385, 16.183], [7.481, 8.244, 14.733], [4.966, 4.714, 13.265], [2.221, 6.725, 16.062], [9.785, 9.937, 19.672], [3.109, 0.341, 13.728], [9.275, 7.485, 15.141], [8.188, 1.049, 14.533], [7.912, 7.734, 12.054], [9.836, 3.633, 18.232], [1.601, 0.19, 14.796]]}, "structure_after_r2SCAN": {"cell_angstrom": [10.5, 10.5, 29.0], "elements": "O O Si O O O O Si Si O O Si O O O Si O O Si Si Si O O Si O O O Si O O Si Si O O O O O Si Si O O O Si Si O O Si O O Si O O O O O O O O O Si O Si Si O O O O Si Si O O Si O Hf O Hf O Hf Hf O O Hf Hf O O O O Hf O O O O O O O Hf O Hf O Hf O Hf O O Hf O O Hf O O O Hf O Hf O O O O O Hf O O O Hf O O O O Hf Hf O Hf Hf Hf O O O Hf O O O O O Hf O O O O O V Mg O V Mg O Mg O Mg O O Mg Mg O", "tags": "0111010001010011100100100000110011000100101011101110101000011010111101111122111211212222112221121111121221112222222211111211121212211212222112221111111111111111111", "positions_angstrom": [[2.293, 9.936, 7.437], [7.527, 0.337, 10.611], [4.511, 9.62, 15.914], [1.54, 5.994, 12.22], [10.026, 10.475, 7.642], [9.786, 7.137, 12.509], [7.614, 9.796, 6.333], [3.198, 8.731, 6.842], [0.568, 2.601, 8.91], [4.335, 2.176, 12.325], [9.346, 1.275, 5.545], [3.82, 1.301, 11.007], [1.461, 1.271, 8.918], [9.196, 4.045, 5.677], [3.397, 4.428, 11.227], [6.898, 5.934, 9.943], [7.826, 9.427, 13.068], [6.15, 9.936, 8.489], [1.002, 10.329, 8.336], [5.298, 6.264, 12.626], [3.392, 6.002, 7.719], [3.493, 7.612, 7.995], [6.578, 2.946, 16.142], [0.441, 7.893, 6.042], [5.853, 1.203, 6.527], [0.282, 7.858, 7.684], [1.754, 5.787, 7.785], [6.083, 5.442, 6.984], [7.971, 7.03, 10.329], [4.921, 0.232, 10.611], [0.398, 6.431, 8.494], [9.341, 2.633, 6.466], [5.634, 6.072, 11.037], [3.604, 2.326, 9.803], [2.081, 8.043, 5.77], [0.166, 2.857, 7.368], [4.703, 9.292, 6.361], [3.089, 3.849, 9.763], [6.062, 10.117, 6.872], [10.09, 9.16, 5.461], [2.572, 3.402, 13.499], [6.029, 2.026, 8.988], [2.27, 7.35, 12.8], [9.2, 10.286, 6.237], [1.017, 9.53, 9.763], [1.502, 3.79, 9.502], [1.229, 9.985, 11.305], [9.614, 5.577, 7.898], [10.378, 0.068, 11.932], [3.882, 3.75, 12.595], [9.712, 2.674, 9.795], [6.267, 6.156, 8.427], [1.382, 7.499, 14.236], [4.55, 5.86, 6.518], [2.46, 0.604, 11.606], [10.116, 6.56, 5.53], [7.469, 5.895, 6.211], [5.995, 3.833, 6.988], [8.076, 2.392, 7.446], [6.248, 0.53, 9.684], [5.963, 8.955, 15.971], [9.087, 5.544, 6.322], [8.779, 3.577, 10.809], [3.85, 4.76, 8.688], [1.88, 8.663, 11.995], [9.834, 4.66, 11.478], [3.846, 7.077, 12.916], [0.058, 6.06, 11.495], [6.465, 2.39, 7.47], [7.583, 4.424, 10.075], [0.398, 6.661, 10.053], [10.224, 7.036, 14.124], [5.966, 7.644, 19.041], [7.923, 1.251, 19.254], [4.398, 1.039, 21.317], [7.89, 2.301, 22.896], [9.724, 7.628, 19.371], [0.819, 6.428, 19.206], [2.63, 3.88, 18.016], [6.136, 3.452, 23.325], [4.299, 2.684, 17.671], [9.719, 9.013, 17.753], [9.636, 4.886, 21.794], [9.619, 2.391, 19.213], [4.397, 6.289, 21.311], [9.643, 1.01, 23.27], [0.886, 1.044, 21.312], [4.392, 7.548, 22.893], [0.886, 5.088, 17.753], [6.511, 7.028, 13.331], [9.645, 8.702, 23.323], [7.893, 9.017, 21.51], [4.394, 9.016, 21.504], [6.076, 5.136, 19.67], [7.29, 0.636, 17.4], [4.39, 2.301, 22.896], [9.118, 2.536, 16.568], [4.459, 6.449, 19.283], [7.998, 8.089, 17.675], [6.003, 3.998, 17.837], [1.233, 2.464, 17.464], [0.887, 2.302, 22.895], [4.23, 10.625, 14.752], [0.887, 3.768, 21.503], [0.889, 7.552, 22.89], [2.734, 10.424, 19.645], [0.517, 3.028, 14.99], [0.337, 1.174, 16.052], [6.146, 1.011, 23.268], [4.39, 3.763, 21.501], [2.639, 6.259, 23.255], [9.642, 10.138, 21.796], [7.885, 6.294, 21.312], [2.638, 4.882, 21.791], [7.887, 3.767, 21.505], [0.881, 6.292, 21.31], [2.323, 4.947, 15.676], [4.346, 5.26, 17.634], [6.152, 10.464, 19.654], [8.488, 0.618, 12.356], [3.349, 8.449, 16.238], [2.64, 8.699, 23.321], [4.332, 10.285, 17.531], [4.48, 1.278, 19.143], [2.771, 7.63, 19.202], [6.14, 6.259, 23.269], [-0.075, 5.431, 14.362], [6.14, 8.701, 23.326], [2.558, 9.193, 18.019], [6.145, 10.134, 21.799], [7.898, 1.044, 21.314], [0.915, 1.401, 19.236], [7.895, 6.555, 19.102], [6.138, 4.886, 21.795], [1.017, 10.472, 17.719], [9.637, 3.453, 23.323], [2.64, 1.01, 23.263], [7.891, 7.549, 22.897], [2.639, 3.45, 23.321], [2.646, 2.457, 19.542], [9.626, 5.181, 19.685], [0.892, 9.018, 21.499], [9.636, 6.26, 23.265], [2.643, 10.134, 21.796], [2.643, 5.112, 19.676], [8.282, 2.619, 11.975], [0.956, 7.861, 17.429], [7.799, 5.037, 17.746], [6.308, 2.519, 19.193], [1.308, 4.323, 14.482], [6.398, 9.254, 17.927], [9.42, 10.316, 16.256], [7.739, 1.716, 15.993], [7.362, 8.412, 14.714], [4.963, 4.749, 13.238], [2.088, 6.936, 16.043], [9.521, 10.321, 19.463], [2.96, 1.113, 13.766], [9.218, 7.732, 15.079], [7.979, 1.279, 14.379], [7.835, 7.838, 12.013], [9.616, 4.026, 17.989], [1.397, 0.564, 14.646]]}, "run_times": ["melt and quench of 2 cells with the learned potential PET-MAD, 64 runs (163 atoms): 3,228 to 6,364 s each on 4 vCPUs (AMD EPYC, Intel Xeon).", "r²SCAN relaxation, 128 runs (163 atoms): 107 to 753 s each on 16 vCPUs (AMD EPYC, Intel Xeon).", "HSE06 single point, 4 runs (163 atoms): 547 to 902 s each on 16 vCPUs (AMD EPYC, Intel Xeon)."]}